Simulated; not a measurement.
{"formula": "Tl3Pb2NpTe6", "space_group": "C2/m", "property": "Bader charges", "method": {"name": "r²SCAN+rVV10, with Bader's analysis of the density", "program": "our DFT code", "known_error": "In our tests on over 100 crystals, our DFT code's and VASP's mean charges of an element differed by 0.01 e in the median, and by about 0.3 e at most, in perchlorates, where our DFT code's match a calculation with all the electrons."}, "notes": ["A Bader charge is not an oxidation state: in a salt it's usually smaller, and in an alloy it also counts how the atoms share the space.", "Our own script averages the atoms' charges, and gives any maximum of the density on a bond between two like atoms of a non-metal or metalloid to those atoms.", "Electrons between the atoms, as in an electride, count as an atom's unless the density has a maximum there.", "The values leave out spin–orbit coupling.", "The remaining notes are on the crystal's structure and ground state.", "A partly filled 5f shell has several states in r²SCAN, and a calculation can end in one that is up to 0.1 eV per atom above the lowest, with another gap and another ranking of the magnetic orders. In our tests, r²SCAN's volumes for metals with moments on uranium, plutonium or americium ran from 6% too small to 15% too large.", "The ground state's moments on neptunium are the spins alone, without the orbital moments that spin–orbit coupling brings. The real moments on neptunium, and their order, may be quite different, and in many such metals they vanish.", "DFT can miss strong correlation in the 5f bands of neptunium, so the real states at the Fermi level may be quite different.", "r²SCAN+rVV10 can give a metal moments that are too large, or that the real one lacks, and can choose the wrong order."], "caution": "The crystal's structure or ground state is in some doubt; see the notes after the results.", "structure": {"cell": {"a": 7.896, "b": 13.628, "c": 8.16, "beta": 108.79}, "sites": [["Tl", "2a", 0, 0, 0], ["Tl", "4g", 0, 0.3277, 0], ["Pb", "4h", 0, 0.1642, 0.5], ["Np", "2d", 0, 0.5, 0.5], ["Te", "4i", 0.2649, 0, 0.7359], ["Te", "8j", 0.2335, 0.3418, 0.7276]], "relaxed_in": "r²SCAN+rVV10", "starting_structure": "a calculated one from the Alexandria database"}, "values": {"mean_charges_e": {"Tl": 0.47, "Pb": 0.75, "Np": 1.65, "Te": -0.76}, "mean_basin_volumes_Å3": {"Tl": 30.7, "Pb": 27.6, "Np": 22.8, "Te": 40.9}}, "ground_state": {"method": "r²SCAN+rVV10", "program": "our DFT code", "energy_above_hull_meV_per_atom": 55, "magnetic_order": "ferromagnetic", "kind_of_order_is_decided_in_this_method": false}, "notes_on_the_results": {"notes": ["The remaining notes are on the crystal's structure and ground state.", "The magnetic order is undecided, since the states that were compared may fill their orbitals differently."]}, "run_times": {"this_property": ["Our DFT code, r²SCAN+rVV10 single point with Bader charges (12 atoms, 240 k-points, spin-polarised): 2.6 min on 16 vCPUs (AMD EPYC)."]}}